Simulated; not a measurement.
{"formula": "FeGa", "space_group": "R-3m", "property": "magnetocrystalline anisotropy and orbital moments", "method": {"name": "r²SCAN with spin–orbit coupling, in the projected form, by second variation, summed by tetrahedra, without the spins' canting", "program": "dft", "known_error": "On 20 ferromagnetic metals in our tests, given their measured structures and orders, it had the measured easy direction for 16 and the anisotropy constant within a factor of two for 10, but another order can reverse its sign. r²SCAN has no unique form for spins that can tilt. On 60 random magnets with small cells, in the DFT code but with smearing, older PAW data and coarser k-meshes, the spin–orbit part in its multicollinear form, which we trust less, differed from the projected form's by a median of 21%, and had the other sign for 6."}, "notes": ["The anisotropy field is 2K/M, the magnetic hardness is √(K/μ₀M²), and the bound on the energy product is for a coercivity as large as that field.", "The anisotropy is for 0 K, and includes the dipolar energy. We haven't tested the orbital moments against measurements.", "An element's sites are numbered as they come in the structure.", "The remaining notes are on the crystal's structure and ground state.", "r²SCAN puts the magnetic metals Cr, Fe and Co too low in energy beside many of their compounds, so one that has been made can seem unstable, most of all where that element is among its competing phases.", "r²SCAN can give a metal moments that are too large, or that the real one lacks, and can choose the wrong order."], "values": {"anisotropy_constant_MJ_per_m3": 0.12, "anisotropy_energy_meV_per_magnetic_atom": 0.02, "easy_axis": "c", "direction_is_clear_of_the_k_point_error": true, "anisotropy_field_T": 0.28, "magnetic_hardness_parameter": 0.37, "bound_on_the_energy_product_kJ_per_m3": 171, "spin_magnetisation_T": 1.04, "orbital_moments_μB": {"spins along c": {"Fe1": 0.041, "Fe2": 0.07, "Fe3": 0.061, "Ga1": -0.002, "Ga2": -0.003, "Ga3": -0.001}, "spins along a": {"Fe1": 0.051, "Fe2": 0.064, "Fe3": 0.062, "Ga1": -0.003, "Ga2": -0.002, "Ga3": -0.002}}}, "structure": {"cell": {"a": 12.464, "c": 7.7}, "sites": [["Fe", "3a", 0, 0, 0], ["Fe", "18h", 0.0731, 0.9269, 0.251], ["Fe", "18h", 0.1153, 0.8847, 0.582], ["Ga", "3b", 0, 0, 0.5], ["Ga", "18f", 0.3873, 0, 0], ["Ga", "18h", 0.1162, 0.8838, 0.9257]], "relaxed_in": "r²SCAN", "starting_structure": "a measured one from the Crystallography Open Database"}, "ground_state": {"method": "r²SCAN", "program": "dft", "energy_above_hull_meV_per_atom": 11, "magnetic_order": "ferromagnetic"}, "notes_on_the_results": {"notes": ["Spin–orbit coupling is added to the collinear state by second variation. In r²SCAN the spin moments within atomic spheres are Fe1 2.54, Fe2 2.70, Fe3 2.46, Ga1 −0.10, Ga2 −0.09, Ga3 −0.07 μB.", "The easy axis is c. Spins at right angles to it, along a, cost 0.0195 meV per magnetic atom more, so K = 0.118 MJ/m³, to within about 0.012 from the k-points and how they are summed.", "In meV per magnetic atom, the energy along a less that along c is made of +0.0041 from spin–orbit coupling in second variation with smearing, +0.0026 from removing the smearing and +0.0128 from the dipolar fields between the atoms (without a sample's shape). Half the change in each element's spin–orbit energy is Fe +0.0023, Ga +0.0018. That splits what two elements cause together equally between them, and would add up to the first part if second order were exact. The shares leave out what removing the smearing adds, so they are at best a rough guide to which element causes the anisotropy.", "Orbital moments are means over a site's atoms, projected on orthogonalised (Löwdin) atomic orbitals, in second variation, and positive where parallel to the atom's spin.", "The dipolar part is summed over the spin density of the run without spin–orbit coupling. It leaves out each atom's field on itself, taking an atom to be all the points that lie nearest to it. With touching spheres as the atoms, it would be +0.0130 meV per magnetic atom, in place of +0.0128.", "In its projected form, r²SCAN sees the spin density only along the direction that is being tested, so a tilt of the spins away from that direction has no exchange field. Symmetry lets the spins cant when they lie along some of these directions. The projected form leaves out the energy of that canting, which can exceed the whole anisotropy, and reverse its sign.", "The finest k-mesh has 1,000 points. The directions' energies are summed on it by tetrahedra, which have no smearing but converge more slowly with the k-mesh. The density, the spin and orbital moments and the elements' shares have a Gaussian smearing of 0.1 eV. The PAW data and the cutoff, of 561 eV, are the defaults of the DFT code."]}, "run_times": {"this_property": ["r²SCAN single point (26 atoms, 5×5×5 k-mesh, spin-polarised): 22 s on 8 vCPUs (Intel Xeon).", "NumPy and SciPy, dipolar sum over the spin density: 11 s on 8 vCPUs (Intel Xeon).", "r²SCAN single point with force-theorem magnetic anisotropy, continued from the converged state (26 atoms, 5×5×5 k-mesh, 10×10×10 k-mesh for the non-self-consistent bands, spin-polarised): 5.5 min on 8 vCPUs (Intel Xeon).", "Together these used 48 vCPU-minutes."]}}